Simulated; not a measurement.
{"step": "SiH2CH3* → SiHCH3* + H*", "face": "Mo₃Si(110)", "about": "Part of a network of reactions for the thermal atomic layer deposition of Mo3Si on itself. The slab was cut from the crystal at rev-vdW-DF2's lattice (a = 4.891 Å), and is 6.7 Å thick, with its lowest 44% of atoms held and Si outermost. In rev-vdW-DF2 it had the lowest surface energy of 15 endings of 5 low-index faces that aren't polar, each in its smallest cell, at chemical potentials midway between those of the film's equilibria with its two neighbouring solids. In rev-vdW-DF2's tests of this slab with Cl, CO and an adatom, a finer k-mesh than the energies' moved an energy of adsorption by up to 0.008 eV (0.5%), a wider cell (where the site was the same) by 0.005 eV (0.3%), and more held layers by 0.05 eV (3.1%), where the percentages are of those energies' mean size.", "method": "Plane-wave PAW DFT in our DFT code. rev-vdW-DF2 made the structures and vibrations, from starts that learned potentials proposed, and r²SCAN+rVV10, optB88-vdW and RPBE are single points on those structures. optB88-vdW is close kin to rev-vdW-DF2, so their agreement shows little, and RPBE has no dispersion, so it binds large fragments too weakly. A star marks what is adsorbed. Each fragment is alone in its cell on a clean face, where a film that grows is crowded and rough. Energies are electronic, with no zero-point energy unless they say so. The slab is Mo48Si24, with its lowest 32 atoms held, in a cell of 1.35 nm² by 22.5 Å, with a dipole correction. Its k-mesh is 2×2 shifted for structures and 3×3 shifted for energies, which are extrapolated from a Gaussian smearing of 0.2 eV. Each energy had a search for lower electronic states. rev-vdW-DF2's also tested for a magnet, and the other methods have spin only where it found one. Wavenumbers are with the slab held still, so by the reduced mass the stretch of a bond to one of its atoms is too low, by up to about half where that atom is much the lighter. Reactants and products are each at their lowest found, and apart, from runs that aren't among those timed here. Atoms count as bonded within 1.22 times the sum of their covalent radii plus 0.1 Å, and hollows of different stacking aren't told apart.", "search": "The learned potential PET-MAD began 18 scans and 40 guesses with the bonds half made, and refined the lowest, which it also tried at 24 other places. Another learned potential climbed from 32 copies of the lowest tops. DFT tried 1 of the lowest paths, and a lower one may exist. Moves between sites and conformers are taken to be faster than the step. One calculator jumped between all these structures, which is the likely cause of any warning on its trajectory's energy.", "known_errors": ["Against 15 barriers of small molecules on Ru, Rh, Ir and NiAl, derived from measurements (three are those of functionals that match molecular beams, one of them RPBE), the mean absolute error was 0.41 eV (46% of the mean size) in rev-vdW-DF2, 0.50 (55%) in r²SCAN+rVV10, 0.35 (39%) in optB88-vdW and 0.16 (18%) in RPBE. On average rev-vdW-DF2 put the 7 from the gas 0.56 eV (77%) too low, the 5 splittings on the surface 0.29 eV (31%) too low and the 3 recombinations 0.28 eV (22%) too high. In rev-vdW-DF2, 29 differences between them of over 0.2 eV (0.87 on average) were 58% off, and 86% had the right sign. So rev-vdW-DF2 missed our pass mark (0.2 eV and 25%, with differences under 50% off and 85% right in sign). RPBE met it. Trends between faces are barely tested. No measured case had a halogen, a precursor or a large ligand, or was on Mo or a silicide.", "A random 162 steps were searched again on PET-MAD alone, about three times as hard and from another seed. In rev-vdW-DF2 its top was over 0.1 eV lower (about 14% of a typical barrier) in 24, and that much higher in 11. Only 10 of the lower ones were converged saddles that lead to the products, and those were at most 0.5 eV lower.", "As a test of the program alone, VASP made r²SCAN+rVV10 single points on the same structures for 1099 steps of smaller fragments without spin. Its barriers differed from our DFT code's by a mean 0.004 eV (0.6% of their mean size), and by at most 0.03."], "outcome": "The top is a saddle that was converged on DFT's forces, with a negative curvature along its mode. DFT relaxations from its two sides gave the structures before and after it. Those could stop at 0.05 eV/Å, so either may be a shelf and no true minimum.", "top_above_the_reactants_eV": {"rev-vdW-DF2": 0.09, "r²SCAN+rVV10": 0.12, "optB88-vdW": 0.1, "RPBE": 0.09, "range": "0.03 eV, of values near zero (0.03 eV without RPBE)"}, "reaction_energy_eV": {"rev-vdW-DF2": 0.12, "r²SCAN+rVV10": 0.15, "optB88-vdW": 0.13, "RPBE": 0.15, "range": "0.03 eV, 22% of their mean size (0.03 eV without RPBE)", "signs": "agree"}, "rates": {"about": "By transition-state theory, at kT/h over the highest in free energy of the top and the two sides, with no tunnelling, diffusion or count of equivalent paths. Where two fragments meet, a constant is per site, and is to be multiplied by both coverages. The adsorbate's atoms vibrate harmonically on a rigid slab, with imaginary modes and those under 50 cm⁻¹ raised to that, which understates the entropy of what is loosely bound.", "°C": [200, 300, 400], "forward": {"rev-vdW-DF2_zero_point_change_to_the_top_eV": -0.06, "rev-vdW-DF2_prefactor_over_the_top_at_300_°C_per_s": "1.2e+13", "log10_rate_constant_per_s": {"rev-vdW-DF2": [11.7, 12.0, 12.2], "r²SCAN+rVV10": [11.3, 11.7, 11.9], "optB88-vdW": [11.5, 11.8, 12.0], "RPBE": [11.3, 11.6, 11.9], "range": [0.4, 0.4, 0.3], "range_without_RPBE": [0.4, 0.3, 0.3]}}, "backward": "In every method its free energy only falls, so it's at the theory's ceiling of kT/h, about 1e13 per s."}, "in_rev-vdW-DF2": {"apart": {"SiH2CH3*": "Si to 2 Mo and 2 Si; H to 1 Mo (×2)", "SiHCH3*": "Si to 2 Mo and 2 Si; H to 1 Mo", "H*": "H to 3 Mo"}, "along_the_path": {"before": {"eV_against_the_top_on_the_structures_mesh": -0.09, "parting_Si5–H6_Å": 1.77, "bonded": "Si to 2 Mo and 2 Si; H to 1 Mo (×2)"}, "top": {"eV_against_the_top_on_the_structures_mesh": 0.0, "parting_Si5–H6_Å": 2.34, "bonded": "Si to 2 Mo and 2 Si; H to 1 Mo (×2)"}, "after": {"eV_against_the_top_on_the_structures_mesh": -0.01, "parting_Si5–H6_Å": 2.58, "bonded": "Si to 2 Mo and 2 Si; H to 1 Mo and 1 Si; H to 1 Mo"}}, "at_the_top": {"bonds_to_the_slab_Å": {"Si5–Si(s)": [2.43, 2.69], "Si5–Mo(s)": [2.45, 2.54], "H6–Mo(s)": [1.78], "H7–Mo(s)": [1.82]}, "own_bonds_Å": {"C1–H2": 1.1, "C1–H3": 1.1, "C1–H4": 1.1, "C1–Si5": 1.87, "Si5–H7": 1.72}, "bader_charge_e": -0.33, "bader_charges_e": {"C1": -0.72, "H2": 0.04, "H3": 0.04, "H4": 0.04, "Si5": 1.11, "H6": -0.32, "H7": -0.52}, "work_function_eV": {"clean": 4.7, "with_it": 4.26}, "d_band_centre_of_the_bonded_atoms_when_clean_eV": -0.28, "largest_move_of_a_slab_atom_Å": 0.17, "wavenumbers_cm-1": "400i 77 86 119 148 239 286 544 586 716 744 773 1072 1227 1396 1397 1568 1596 2949 3029 3044", "structure_Å": "C1 0.00 0.00 3.30; H2 1.02 0.21 3.65; H3 -0.34 -0.95 3.73; H4 -0.66 0.81 3.62; Si5 0.00 -0.09 1.43; H6 -0.74 2.10 1.11; H7 0.71 -1.65 1.33; Mo(s) 0.58 -1.67 -0.48; Mo(s) -0.20 1.45 -0.46; Si(s) -1.87 -0.77 0.02; Si(s) 2.19 0.52 0.01"}}, "notes": ["In r²SCAN+rVV10, optB88-vdW, RPBE the top lies below the reactants or the products, so the barrier is only the rise to the higher of those."], "run_times": ["a search for a fragment's poses with the learned potential PET-MAD (79 atoms): 223 s on 16 vCPUs (AMD EPYC).", "a search for a step's saddles with the learned potential PET-MAD (79 atoms): 465 s on 16 vCPUs (AMD EPYC).", "rev-vdW-DF2 search for a saddle and its ends in our DFT code, with the learned potential PET-MAD choosing the steps (79 atoms): 286 s on 16 vCPUs (AMD EPYC).", "rev-vdW-DF2 relaxation of a slab in our DFT code (72 atoms): 31 s on 16 vCPUs (AMD EPYC).", "rev-vdW-DF2 single point on a slab in our DFT code, with a search for lower electronic states, 3 runs (72 to 79 atoms): 19 to 397 s each on 16 vCPUs (AMD EPYC).", "r²SCAN+rVV10 single point on a slab in our DFT code, with a search for lower electronic states, 2 runs (72 to 79 atoms): 95 to 248 s each on 16 vCPUs (AMD EPYC).", "optB88-vdW single point on a slab in our DFT code, with a search for lower electronic states, 2 runs (72 to 79 atoms): 30 to 64 s each on 16 vCPUs (AMD EPYC).", "RPBE single point on a slab in our DFT code, with a search for lower electronic states, 2 runs (72 to 79 atoms): 39 to 66 s each on 16 vCPUs (AMD EPYC).", "searches for saddles and their ends with a learned potential, and not DFT (79 atoms): 10 s on one shared H100.", "rev-vdW-DF2 force constants of an adsorbate by finite differences in our DFT code, 2 runs (79 atoms): 381 to 537 s each on 16 vCPUs (AMD EPYC)."]}